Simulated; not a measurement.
{"formula": "Na3In3CrBr8", "space_group": "C2/m", "property": "refractive index and optical absorption", "method": {"name": "r²SCAN+U+rVV10 by independent particles, moved to HSE06's gap, without excitons, local fields, phonons or spin–orbit coupling", "program": "dft", "known_error": "We have no test on magnets, and in our tests on 54 other crystals with direct gaps over 1.2 eV, it missed the refractive index measured below the gap by 3% on average."}, "notes": ["Spin–orbit coupling, which is left out, may change the gap and this spectrum.", "The onsets share the error of HSE06's gap. In our tests on 44 magnetic insulators of 3d metals, HSE06 missed the measured gap, mostly an edge of absorption, by 0.7 eV on average, and was usually too wide.", "Coordinates of k are in the reciprocal axes of the conventional cell.", "The remaining notes are on the crystal's structure and ground state.", "In our tests on five chlorides and bromides, the gap in r²SCAN with a U was up to 1.5 eV too narrow.", "r²SCAN+U+rVV10 can choose the wrong magnetic order, or give one to a crystal that really has none.", "With a U, an order of the d orbitals can distort a crystal far more than it really does."], "caution": "Some of these results are doubtful; see the notes after them.", "values": {"refractive_index_at_long_wavelengths": 1.91, "electronic_permittivity": 3.66, "refractive_index_at_589_nm": 1.97, "refractive_index_at_589_nm_by_polarisation": {"at 11° from a": 1.94, "along b": 1.95, "at 21° from c": 2.03}, "birefringence_at_long_wavelengths": 0.087, "birefringence_at_589_nm": 0.091, "abbe_number": 19, "onset_of_direct_absorption_at_1_per_μm_eV": 2.81, "onset_above_band_gap_eV": 0.15, "onset_of_direct_absorption_at_10_per_μm_eV": 4.71, "direct_absorption_at_589_nm_per_μm": 0, "efficiency_of_an_ideal_solar_cell_0.5_μm_thick_by_direct_absorption_percent": 3.0}, "structure": {"cell": {"a": 14.575, "b": 8.324, "c": 9.087, "beta": 122.22}, "sites": [["Na", "2a", 0, 0, 0], ["Na", "4e", 0.25, 0.25, 0], ["In", "2d", 0, 0.5, 0.5], ["In", "4f", 0.25, 0.25, 0.5], ["Cr", "2b", 0, 0.5, 0], ["Br", "4i", 0.2377, 0, 0.2138], ["Br", "4i", 0.2562, 0, 0.7785], ["Br", "8j", 0.0101, 0.2786, 0.8084]], "relaxed_in": "r²SCAN+U+rVV10 (U = 1 eV on Cr)", "starting_structure": "a calculated one from the Alexandria database"}, "ground_state": {"method": "r²SCAN+U+rVV10", "program": "dft", "energy_above_hull_meV_per_atom": 58, "magnetic_order": "ferromagnetic", "kind_of_order_is_decided_in_this_method": false}, "notes_on_the_results": {"notes": ["Every transition is moved up by 1.43 eV, which makes the least direct gap 2.79 eV, as in HSE06. The band gap in HSE06 is 2.66 eV, and without a phonon or the flip of a spin nothing is absorbed between the two.", "The transition across r²SCAN+U+rVV10's least direct gap, at a point near k = (0, 0.46, 0.49), is weak: its Kane energy 2|p|²/m is 0.09 eV, as a mean over polarisations. The first transition at that point whose mean Kane energy is 1 eV or more lies 2.22 eV higher.", "Some polarisation reaches 1 per μm at 2.79 eV, and at 2.89 eV all of them do, a spread of 0.10 eV. The first polarisation lies nearly perpendicular to the bc plane and the last at 18° from c, 78° apart.", "Up to 10 eV, the mean ε₂, smoothed by 0.1 eV, has peaks of 6.4 at 6.6 eV and 4.2 at 8.2 eV.", "Sunlight (AM1.5G) offers 4.4 mA/cm² above the band gap of 2.66 eV, of which a film 500 nm thick on a mirror, with no reflection at its front, absorbs 1.4 by direct transitions. With only the radiative loss of a perfect absorber with that gap, a film's efficiency would be 3.0%. That is as uncertain as the absorption near the edge.", "The shift exceeds the gap that it corrects, so the strength of the absorption near the edge is uncertain. Where that absorption is strong, the index is uncertain too, even at long wavelengths. In a magnet one shift for all transitions is crude, and those within an ion's own shell, which colour many such crystals, are missing.", "The remaining notes are on the crystal's structure and ground state.", "The crystal's relaxation began in space group R-3m with 15 atoms in the primitive cell, and didn't keep that symmetry.", "The magnetic order is undecided, since the lowest states are too close to rank with confidence. The spins lie 8.3 Å or more apart and hardly couple, so they would be paramagnetic at all but the lowest temperatures.", "The gap depends on the order: in r²SCAN+U+rVV10 and on the same k-points, another state, with opposed spins and no net moment, has a gap that is 0.09 eV wider."]}, "run_times": {"this_property": ["HSE06 single point with band energies (15 atoms, 16 k-points, bands at 5 k-points, spin-polarised): 39 s on 16 vCPUs (Intel Xeon).", "r²SCAN+U+rVV10 single point with independent-particle optics (15 atoms, 100 k-points, 157 bands, k·p interpolation between the k-points, spin-polarised): 70 s on 16 vCPUs (Intel Xeon).", "r²SCAN+U+rVV10 single point with independent-particle optics (15 atoms, 100 k-points, 1 k-point for the optics, 30 empty bands, spin-polarised): 64 s on 16 vCPUs (Intel Xeon).", "Together these used 46 vCPU-minutes."]}}